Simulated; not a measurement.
{"formula": "MgB2", "space_group": "P6/mmm", "property": "the optical frequencies, with the atoms that move in each", "method": {"name": "lattice dynamics at Γ, starting from the crystal as relaxed in PBEsol", "program": "our DFT code", "run_in": "PBEsol", "as_run": ["Our DFT code calculated the vibrations at Γ by perturbation theory in PBEsol, for the relaxed crystal."], "in_general": "The harmonic frequencies at the zone centre of the primitive cell are calculated in the ground state's own method and magnetic order, for a metal or an insulator. They leave out the longitudinal shift, anharmonicity and the rest of the zone, so they can't show that a crystal is stable. Against 15 or more crystals' measurements, r²SCAN's and HSE06's highest frequency was typically 2 or 3% off, more if soft. Our DFT code gives the force constants, or VASP the forces on displaced atoms, from which our own scripts take them. The scripts impose the crystal's symmetry and the acoustic sum rule, and find the modes."}, "notes": ["Our DFT code calculated the vibrations at Γ by perturbation theory in PBEsol, for the relaxed crystal."], "values": {"lowest_optical_vibration_at_Γ_in_cm⁻¹": 341, "highest_vibration_at_Γ_without_the_longitudinal_shift_in_cm⁻¹": 692}, "structure": {"cell": {"a": 3.063, "c": 3.499}, "sites": [["Mg", "1a", 0, 0, 0], ["B", "2d", "1/3", "2/3", 0.5]], "relaxed_in": "PBEsol", "starting_structure": "a measured one from the Crystallography Open Database"}, "notes_on_the_results": {"notes": ["Optical vibrations at Γ in cm⁻¹, each with the element that has the largest share of its kinetic energy: 341 (×2, 53% B), 409 (53% B), 583 (×2, 100% B), 692 (100% B).", "Each element's frequency in cm⁻¹, if one of its atoms moved in every primitive cell, all in step, with the other atoms held, as a root mean square over sites and directions: Mg 250 and B 478. That leaves out the forces between an atom and its own copies, the nearest 3.1 Å away, so an atom that moved alone could be far faster. The root mean square of all the frequencies at Γ, with the three acoustic ones as zero, is 416 cm⁻¹."]}, "run_times": {"this_calculation": ["Our DFT code, PBEsol DFPT Γ-point phonons with their ground state (3 atoms, 8,379 k-points): 15 s on 16 vCPUs (AMD EPYC)."]}}